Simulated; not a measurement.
{"formula": "Ca3GeO", "space_group": "Pm-3m", "property": "barrier to an ion's migration", "of": {"ion": "Ca", "charge": 2, "mechanism": "interstitial", "path": "the easiest that leads in all three directions"}, "method": {"name": "r²SCAN in a supercell, on paths from nudged elastic bands in the learned potential PET-MAD", "program": "The DFT code, with UPET 0.3.1 and ASE 3.30 for the paths", "known_error": "For insulators' own interstitials we have compared only four barriers with measurements, and plain r²SCAN was 0.2 to 0.4 eV too low for F in three fluorites, and 0.06 for Ag in AgBr."}, "notes": ["The barrier is the least energy, above the lowest form of one isolated interstitial, at which the hops that were found join into one network in three directions. The energy to make the interstitial, its binding to other defects, and zero-point motion are left out.", "The potential's own values, the hops' lengths, the neighbours at the saddle and the size corrections come from structures that the learned potential PET-MAD relaxed and DFT didn't. The potential was trained on r²SCAN, and has no notion of charge.", "Each energy has its own size correction, for the strain between the defect and its periodic copies, which the potential finds in a cell of 320 atoms.", "Fixed settings of the search for hops, unless a run says otherwise: BFGS relaxes the defect's forms to 0.015 eV/Å or for 150 steps, whichever comes first. A band starts with 5 to 9 images between its ends, and has springs of 1 eV/Å² and the improved tangent. FIRE moves it to 0.3 eV/Å or for 25 steps, and then, with its top image climbing and looser limits for the others, to 0.04 eV/Å or for 80 steps. A band that passes a resting place is split there. A top image that hasn't settled is then moved on its own, by BFGS. A hop is given up if its ends relax to other places, if over 0.12 eV/Å is left on its top image, or if an atom jumps over 2.2 Å between images. In a larger cell BFGS relaxes each form and saddle to 0.01 eV/Å or for 110 steps, with a saddle kept from moving along its band. Any band still running 120 minutes into the search is stopped, and so is any relaxation at 180 minutes.", "Fixed settings of DFT's correction of a hop: it takes up to 10 quasi-Newton steps, which start from the potential's force constants and move no atom over 0.2 Å. They end once the next is predicted to change the energy by under 0.02 eV, or 0.06 after the last that is allowed, and that change is added. A saddle whose first forces reach 0.15 eV/Å (rms) is also tested by a step off it.", "The remaining notes are on the crystal's structure and ground state.", "A measured crystal that otherwise matches it is reported with a distortion to a lower symmetry, which the calculated one lacks."], "caution": "Some of these results are doubtful; see the notes after them.", "values": {"barrier_in_all_three_directions_eV": 0.36, "hops_calculated_in_DFT": [{"between": "two like forms of the interstitial", "only_turns_in_place": true, "atoms_move_by_Å": [1.59, 1.59], "saddle_above_the_lowest_form_eV": 0.36}], "neighbours_of_the_ion_that_moves_farthest": {"at_the_limiting_saddle": "2 O at 2.45 to 2.59 Å, 1 Ge at 2.58 Å and 1 Ca at 2.41 Å", "nearest_other_atom_there": "Ca at 3.06 Å", "nearest_O_there_had_they_not_moved": "2.59 to 2.71 Å"}, "size_correction_in_the_barrier_eV": -0.06, "by_the_learned_potential_alone": {"barrier_in_all_three_directions_eV": 0.43, "energies_along_the_limiting_hop_without_size_correction_eV": [0.0, 0.13, 0.36, 0.49, 0.41, 0.17, 0.01], "limiting_hop_bows_by_Å": 0.3}}, "structure": {"cell": {"a": 4.704}, "sites": [["Ca", "3c", 0, 0.5, 0.5], ["Ge", "1a", 0, 0, 0], ["O", "1b", 0.5, 0.5, 0.5]], "relaxed_in": "r²SCAN", "starting_structure": "a calculated one from the Materials Project"}, "ground_state": {"method": "r²SCAN", "program": "dft", "energy_above_hull_meV_per_atom": 0, "magnetic_order": "none"}, "notes_on_the_results": {"notes": ["The supercell has 80 atoms and repeats every 13.3 Å, with the crystal's lattice held. The interstitial is made by adding Ca²⁺, against a uniform background charge, so no polaron goes with it. The crystal's gap is too narrow to tell whether the interstitial keeps that charge, or passes some of it to the bands.", "In PET-MAD the perfect supercell is slightly unstable: relaxed from small random shifts, its atoms end up to 0.26 Å from their sites, and its energy falls by 5.0 meV per atom, or 0.40 eV in all. The hops are those of the distorted supercell, with one of each kind standing for the rest.", "As the potential relaxes it, without DFT, the interstitial is a pair of Ca atoms 2.39 Å apart, in place of one on a site of Ca.", "For the interstitial and the saddle, DFT's energy is that of a structure which the potential relaxed and DFT didn't, since DFT's forces on it were already small. The path also needs 1 other kind of hop, with a lower saddle, which this calculation left to the potential.", "On the potential's interstitial and saddle, r²SCAN found forces of 0.04 eV/Å (rms), so small that the energy to be gained by relaxing was only estimated.", "The easiest path, which crosses the crystal in the ab plane, takes 0.26 eV, by a calculation that rests partly on structures which only the potential relaxed.", "In the supercell the potential has 0.20 eV for the saddle that limits its own easiest path, and on the same structures, with no atom moved, a second potential, PET-OMat, has 0.24 eV.", "The search follows a limited number of forms and hops, and can miss a lower path. Of 4 candidate hops, 3 were followed to a saddle, and 1 of those proved to be several hops in a row.", "The remaining notes are on the crystal's structure and ground state.", "In r²SCAN, a gap as narrow as this crystal's is often half the real one, or less."]}, "run_times": {"this_property": ["The learned potential PET-MAD, relaxations and nudged elastic bands for an interstitial's hops (81 atoms, at least 3 paths, minima and saddles relaxed again with 321 atoms): 3.9 min on 16 vCPUs (AMD EPYC).", "The learned potential PET-MAD, finite-difference Hessian to precondition DFT's steps, 2 runs (81 atoms): 72 to 87 s each on 4 vCPUs (AMD EPYC).", "r²SCAN single point, 2 runs (81 atoms, 4 k-points, charged cell): 31 to 34 s each on 16 vCPUs (AMD EPYC).", "Together these used 90 vCPU-minutes."]}}